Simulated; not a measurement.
{"formula": "GaNbS2", "space_group": "P-6m2", "property": "relaxed structure and formation energy", "method": {"name": "r²SCAN", "program": "dft", "known_error": "On compounds other than oxides and halides in our tests, it missed measured formation enthalpies by 0.06 eV per atom and volumes by 1.6% on average. Its competing phases and elements may have used any of our builds. Put on one zero, their energies agreed within 0.13 meV per atom in nine of ten, but about one magnetic run in fifty ended in another state."}, "notes": ["A learned potential took the relaxation's first steps, and DFT finished it. No distortion of lower symmetry was looked for, except any that an order of spins or orbitals brings, so the crystal may be unstable against one.", "The hull is built from a list of measured and predicted phases of these elements, in the same method. Most of those were relaxed by a learned potential and then loosely by DFT, which in a few left the potential's cell as it was.", "In our tests the cohesive energies of 22 transition metals missed by 0.4 eV per atom on average, and a compound carries its elements' errors in proportion.", "The states at the Fermi level are averaged over about 0.1 eV.", "The formation energy is relative to α-Ga, bcc Nb and orthorhombic S₈."], "values": {"formation_energy_eV_per_atom": -0.906, "energy_above_hull_meV_per_atom": 137, "cohesive_energy_eV_per_atom": 4.7, "band_gap_eV": 0.0, "states_at_fermi_level_per_eV_per_atom": 0.33, "unenhanced_sommerfeld_coefficient_mJ_per_K2_per_mol_of_atoms": 0.77, "density_g_per_cm3": 4.79, "volume_Å3_per_atom": 19.66, "magnetic_order": "none", "dimensions_of_bonding": 3, "is_polar": false, "nearest_neighbours_Å": {"Nb–S": 2.46, "Ga–S": 2.62}, "neighbours": {"Ga": "2 S at 2.62 Å (180° apart) and 6 Ga at 3.29 Å", "Nb": "6 S at 2.46 Å and 6 Nb at 3.29 Å [NbS₆ trigonal prism]", "S": "3 Nb at 2.46 Å and 1 Ga at 2.62 Å"}, "lowest_mixture_of_other_formulas": [{"formula": "Nb2S3", "space_group": "P6_322", "share_of_atoms": 0.556, "formation_energy_eV_per_atom": -1.341, "structure_is_from": "our own calculations"}, {"formula": "GaS", "space_group": "P6_3/mmc", "share_of_atoms": 0.333, "formation_energy_eV_per_atom": -0.777, "structure_is_from": "the Materials Project"}, {"formula": "NbGa3", "space_group": "I4/mmm", "share_of_atoms": 0.111, "formation_energy_eV_per_atom": -0.348, "structure_is_from": "the Materials Project"}], "energy_above_that_mixture_meV_per_atom": 137}, "structure": {"cell": {"a": 3.291, "c": 8.383}, "sites": [["Ga", "1a", 0, 0, 0], ["Nb", "1d", "1/3", "2/3", 0.5], ["S", "2g", 0, 0, 0.3128]], "relaxed_in": "r²SCAN", "before_relaxation": {"source": "a guess, made by putting other elements into a known structure and scaling its cell", "space_group": "P-6m2", "cell": {"a": 3.305, "c": 8.658}, "sites": [["Ga", "1a", 0, 0, 0], ["Nb", "1d", "1/3", "2/3", 0.5], ["S", "2g", 0, 0, 0.3211]]}}, "notes_on_the_results": {"notes": ["Through its 6 S, Nb shares edges with 6 Nb. That count leaves out Ga.", "Another structure of this formula, one built by analogy with a form of InNbS₂, in space group P-6m2 too, lies 4 meV per atom below the crystal, which counts as a tie, and its volume is about 6% smaller.", "No lower state came from starting with parallel spins."]}, "run_times": {"relaxation_and_ground_state": ["The learned potential PET-MAD, first guess at the structure, which DFT may not use (4 atoms): 12 s on 4 vCPUs (AMD EPYC).", "r²SCAN single point, 4 runs (4 atoms): from 5 s (605 k-points, light settings) to 9 s (605 k-points, spin-polarised, light settings) on 4 vCPUs (AMD EPYC), summing to 28 s.", "r²SCAN relaxation (4 atoms, 605 k-points, 5 steps): 9 s on 4 vCPUs (AMD EPYC).", "r²SCAN relaxation (4 atoms, 3,200 k-points, 5 steps): 11 s on 16 vCPUs (AMD EPYC).", "r²SCAN single point with band energies (4 atoms, 720 k-points, bands at 228 k-points): 11 s on 4 vCPUs (AMD EPYC).", "Together these used 6.9 vCPU-minutes."]}}